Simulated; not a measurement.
{"formula": "TiSe", "space_group": "P-6m2", "property": "plasma frequency and Fermi velocity", "method": {"name": "r²SCAN", "program": "The DFT code and BoltzTraP2 26.3.1", "known_error": "In our tests on 28 metals, its plasma frequencies missed the measured ones by 13% in the median and were mostly too high, most of all in the magnets Fe and FeSn, at 1.7 and 2.6 times the measured."}, "notes": ["BoltzTraP2 interpolated the bands from 2800 irreducible k-points. The sums over the Fermi surface are at 300 K, without spin–orbit coupling. The plasma frequency is Drude's, unscreened. All electrons are taken to have one mean free path λ, which isn't calculated. Correlations that make electrons heavier are left out."], "caution": "Some of these results are doubtful; see the notes after them.", "values": {"plasma_frequency_eV": 1.21, "rms_fermi_velocity_1e5_m_per_s": 2.39, "resistivity_times_mean_free_path_1e-16_ohm_m2": 94.5, "lowest_plasma_frequency_eV": 1.17, "highest_plasma_frequency_eV": 1.29, "resistivity_times_mean_free_path_along_best_axis_1e-16_ohm_m2": 85.9, "resistivity_times_mean_free_path_along_worst_axis_1e-16_ohm_m2": 99.5}, "structure": {"cell": {"a": 3.418, "c": 3.38}, "sites": [["Ti", "1a", 0, 0, 0], ["Se", "1d", "1/3", "2/3", 0.5]], "relaxed_in": "r²SCAN", "starting_structure": "a calculated one from the Open Quantum Materials Database"}, "ground_state": {"method": "r²SCAN", "program": "dft", "energy_above_hull_meV_per_atom": 0, "magnetic_order": "none"}, "notes_on_the_results": {"notes": ["The plasma frequency is 1.17 eV in the ab plane and 1.29 along c, with a root mean square of 1.21. On their own k-mesh, these sums have 0.17 states per eV and atom at the Fermi level.", "The resistivity times λ is 99.5 × 10⁻¹⁶ Ω m² in the ab plane and 85.9 along c, with a harmonic mean of 94.5.", "In this method it has few carriers, whose number rests on a slight overlap of the bands, so these figures are only rough."]}, "run_times": {"this_property": ["r²SCAN single point with band energies, 7 runs (2 atoms, 12×12×12 k-mesh): from 6 s (bands at 320 k-points) to 22 s (bands at 2,800 k-points) on 4 vCPUs (AMD EPYC), summing to 80 s.", "BoltzTraP2, band interpolation and Boltzmann transport, 4 runs (2 atoms, 3 bands): from 5 s (192 irreducible k-points) to 65 s (2,800 irreducible k-points) on 4 vCPUs (AMD EPYC), summing to 91 s.", "Together these used 11 vCPU-minutes."]}}